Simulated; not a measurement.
{"formula": "NbPt12In3", "space_group": "P4/mmm", "property": "orbital make-up of the electronic states", "method": {"name": "r²SCAN, with Löwdin's projections of the states", "program": "our DFT code", "known_error": "In our tests on 61 crystals, our DFT code and VASP agreed within 0.05 eV on a centre and 1 point on a share nine times in ten, but another choice of orbitals often changes a share by 10 to 60% of itself, and typically moves a centre by 0.1 eV, or by 0.3 for an early metal's d and 0.7 for a metal's p."}, "notes": ["Our DFT code projects the states on free atoms' orbitals, made orthogonal by Löwdin's method, and our own script averages over energy, so counts and shares are approximate.", "A shell's centre is the mean energy of the middle 80% of its filled states, over all its element's atoms, and its marks are the means around their 10% and 90% points. Its count includes its share of the bonds, so a formally empty shell has one too.", "Energies are from the Fermi level, and states are counted down to −12 eV, or −17 for Nb 4d, In 5s and In 5p. A shell may have gaps between its marks, so its centre is a mean and needn't be a level. Weight in a distant band can pull a mark far out, and the centre too.", "Densities of states are of both spins, and are converged to about 5%, except beside narrow peaks and in dips. Those at the Fermi level are averaged over about 0.1 eV, so beside a steep edge they take in its tail.", "The rest of the states lies in shells that aren't named, such as most elements' outer s, or in no orbital, as between the atoms. Most metals' empty p shells aren't projected on, so their neighbours' counts and shares take in part of that weight.", "These states are calculated without spin–orbit coupling, which would split In 5p and Pt 5d."], "values": {"filled_shells": {"Nb 4d": {"electrons_per_atom": 4.0, "centre_eV": -3.95, "lower_mark_eV": -6.6, "upper_mark_eV": -1.1}, "Pt 5d": {"electrons_per_atom": 9.0, "centre_eV": -3.35, "lower_mark_eV": -5.8, "upper_mark_eV": -1.1}, "In 5s": {"electrons_per_atom": 1.2, "centre_eV": -6.38, "lower_mark_eV": -9.2, "upper_mark_eV": -0.8}, "In 5p": {"electrons_per_atom": 2.1, "centre_eV": -4.73, "lower_mark_eV": -7.7, "upper_mark_eV": -1.6}}, "states_at_the_fermi_level_per_eV_per_atom": 0.53, "mean_states_per_eV_per_atom_in_ranges_from_the_fermi_level": {"−1.5 to 0 eV": 0.84, "−0.3 to 0 eV": 0.69, "0 to 0.3 eV": 0.36, "0 to 1.5 eV": 0.46}, "shares_at_the_fermi_level_percent": {"Pt 5d": 86, "In 5s": 3, "Nb 4d": 3, "In 5p": 2, "the rest": 6}, "states_at_the_fermi_level_per_eV_per_atom_of_its_element": {"Nb 4d": 0.23, "Pt 5d": 0.61, "In 5s": 0.085, "In 5p": 0.063}}, "structure": {"cell": {"a": 4.006, "c": 15.991}, "sites": [["Nb", "1a", 0, 0, 0], ["Pt", "1c", 0.5, 0.5, 0], ["Pt", "1d", 0.5, 0.5, 0.5], ["Pt", "2h", 0.5, 0.5, 0.2464], ["Pt", "4i", 0, 0.5, 0.1187], ["Pt", "4i", 0, 0.5, 0.3745], ["In", "1b", 0, 0, 0.5], ["In", "2g", 0, 0, 0.2514]], "relaxed_in": "r²SCAN", "starting_structure": "a calculated one from the Alexandria database"}, "ground_state": {"method": "r²SCAN", "program": "our DFT code", "energy_above_hull_meV_per_atom": 0, "magnetic_order": "none"}, "notes_on_the_results": {"notes": ["Within 1.5 eV of the Fermi level the density of states, per eV and atom and averaged over about 0.1 eV, is highest (1.32) at the lower end of that range. Within 1.5 eV of the Fermi level it is lowest (0.15) at +0.45 eV."]}, "run_times": {"this_property": ["Our DFT code, r²SCAN single point with density of states (16 atoms, 243 k-points, 1,280-point k-mesh for the density of states): 32 s on 16 vCPUs (AMD EPYC)."]}}